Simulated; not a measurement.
{"formula": "FeAu2CrS4", "space_group": "P-3m1", "property": "effective masses", "method": {"name": "r²SCAN without spin–orbit coupling or phonons, as the bare bands' conductivity masses, averaged over each edge's carriers at 300 K", "program": "The DFT code and BoltzTraP2 26.3.1", "known_error": "We have no test on magnets, whose masses depend strongly on the functional."}, "notes": ["A carrier's mass is the harmonic mean over directions.", "The distance to the next band is the least at one k-point, among the states within 0.1 eV of the edge.", "The masses are averaged over magnetic domains.", "Spin–orbit coupling on its heavy atoms can change the masses markedly.", "The moments are held in their order, which a real crystal may have lost at 300 K. Another order, even of nearly the same energy, can halve or double a heavy mass.", "The remaining notes are on the crystal's structure and ground state.", "r²SCAN's large moments can open a gap in a chalcogenide or pnictide of Fe, Co or Ni that is really a metal, as FeSe is, though a real gap may also be over twice as wide.", "r²SCAN can choose the wrong magnetic order, or give one to a crystal that really has none."], "caution": "Some of these results are doubtful; see the notes after them.", "values": {"electron_mass_mₑ": 1.5, "electron_masses_by_direction_mₑ": {"in the ab plane": 1.0, "along c": 14}, "electron_density_of_states_mass_mₑ": 1.9, "effective_density_of_conduction_states_at_300_K_per_cm3": 6.6e+19, "distance_to_the_next_conduction_band_of_its_spin_eV": 0.54, "hole_mass_mₑ": 0.7, "hole_masses_by_direction_mₑ": {"in the ab plane": 0.78, "along c": 0.59}, "hole_density_of_states_mass_mₑ": 1.2, "effective_density_of_valence_states_at_300_K_per_cm3": 3.3e+19, "distance_to_the_next_valence_band_of_its_spin_eV": 0.01}, "structure": {"cell": {"a": 3.422, "c": 14.234}, "sites": [["Fe", "1a", 0, 0, 0], ["Au", "2d", "1/3", "2/3", 0.245], ["Cr", "1b", 0, 0, 0.5], ["S", "2d", "1/3", "2/3", 0.0835], ["S", "2d", "1/3", "2/3", 0.4075]], "relaxed_in": "r²SCAN", "starting_structure": "a calculated one from the Open Quantum Materials Database"}, "ground_state": {"method": "r²SCAN", "program": "dft", "energy_above_hull_meV_per_atom": 35, "magnetic_order": "antiferromagnetic"}, "notes_on_the_results": {"notes": ["HSE06 puts a band edge in another valley, so the masses may differ from these.", "The gap of these bands, 0.43 eV, is well under HSE06's, 1.36, but HSE06 can overstate the gaps of such compounds, so either may be the nearer.", "The real crystal may be a metal, without these band edges.", "The magnetic cell is twice as large as the crystal's primitive cell. That folds the bands, so the next band can be the same one, brought from another wavevector.", "The remaining notes are on the crystal's structure and ground state.", "In its magnetic order, a distortion strains the crystal by up to 0.3% and shifts atoms by up to 0.02 Å, which is averaged out in the structure that is given."]}, "run_times": {"this_property": ["r²SCAN single point with band energies, 6 runs (16 atoms, 140 k-points, spin-polarised): from 24 s (bands at 55 k-points) to 51 s (bands at 320 k-points) on 16 vCPUs (AMD EPYC), summing to 3.9 min.", "BoltzTraP2, band interpolation and Boltzmann transport (16 atoms, 12 bands, 779 irreducible k-points): 31 s on 4 vCPUs (AMD EPYC).", "Together these used 64 vCPU-minutes."]}}